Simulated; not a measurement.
{"formula": "Sm2Sn2O7", "space_group": "Fd-3m", "property": "effective masses", "method": {"name": "r²SCAN without spin–orbit coupling or phonons, as the bare bands' conductivity masses, averaged over each edge's carriers at 300 K", "program": "Our DFT code and BoltzTraP2 26.3.1", "known_error": "We have no test with 4f electrons in the core, and in our tests against HSE06 with spin–orbit coupling, r²SCAN's mean masses were 8% off for the electrons of 12 semiconductors and 13% off for the holes of nine, which were mostly too light."}, "notes": ["The distance to the next band is the least at one k-point, among the states within 0.1 eV of the edge.", "Real 4f levels, which are left out, can lie within the gap, and then take the place of a band edge.", "The remaining notes are on the crystal's structure and ground state.", "Sm is calculated as trivalent, with its 4f electrons held in the core, so their moment and levels are left out. Its PAW file is pslibrary's, regenerated with an added f projector that was set by agreement with VASP.", "Sm's empty 4f level may really lie below the conduction band, and narrow the gap.", "The gap in r²SCAN is usually too narrow, unless a real 4f level lies inside it.", "The ground state's values with spin–orbit coupling are our DFT code's without it, plus the changes that VASP finds in r²SCAN, since our DFT code can't add it with our PAW files that hold 4f electrons in the core."], "values": {"electron_mass_mₑ": 0.36, "electron_density_of_states_mass_mₑ": 0.35, "effective_density_of_conduction_states_at_300_K_per_cm3": 5.2e+18, "conduction_bottom_at": "Γ", "distance_to_the_next_conduction_band_eV": 1.53, "hole_mass_mₑ": 1.9, "hole_density_of_states_mass_mₑ": 4.4, "effective_density_of_valence_states_at_300_K_per_cm3": 2.3e+20, "valence_top_at": "Γ", "distance_to_the_next_valence_band_eV": 0.0}, "structure": {"origin_choice": 2, "cell": {"a": 10.526}, "sites": [["Sm", "16c", 0, 0, 0], ["Sn", "16d", 0.5, 0.5, 0.5], ["O", "8a", 0.125, 0.125, 0.125], ["O", "48f", 0.4154, 0.125, 0.125]], "relaxed_in": "r²SCAN", "starting_structure": "a calculated one from the Materials Project"}, "ground_state": {"method": "r²SCAN", "program": "our DFT code", "energy_above_hull_meV_per_atom": 0, "magnetic_order_without_4f_moments": "none"}, "notes_on_the_results": {"notes": ["Three bands meet at the valence top."]}, "run_times": {"this_property": ["Our DFT code, r²SCAN single point with band energies, 2 runs (22 atoms, 3×3×3 k-mesh): 11 s (bands at 16 k-points) and 13 s (bands at 33 k-points) on 4 vCPUs (AMD EPYC).", "Our DFT code, r²SCAN single point with band energies, 4 runs (22 atoms, 3×3×3 k-mesh): from 10 s (bands at 76 k-points) to 24 s (bands at 320 k-points) on 16 vCPUs (AMD EPYC), summing to 69 s.", "BoltzTraP2, band interpolation and Boltzmann transport (22 atoms, 5 bands, 231 irreducible k-points): 15 s on 4 vCPUs (Intel Xeon).", "Together these used 21 vCPU-minutes."]}}